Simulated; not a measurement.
{"formula": "Bi2W2O9", "space_group": "Pbcn", "property": "lattice thermal conductivity", "of": {"temperature_K": 300}, "method": {"name": "the phonons' Boltzmann equation with three-phonon, four-phonon and isotope scattering, and wave-like tunnelling between branches, on forces from r²SCAN", "program": "The DFT code, phono3py 4.13 and FourPhonon 1.3, with our own scripts for the force constants", "known_error": "In our test of r²SCAN near 300 K on 44 crystals that are bonded in three dimensions, it lay typically 13% above single crystals' measured values and 50% above polycrystals', and one in ten was off by a factor of 2."}, "notes": ["The conductivity is a mean over directions, for the perfect lattice as it is at 0 K, whether or not that survives to this temperature.", "The force constants were fitted to the forces in 36 randomly displaced supercells, with Born charges found by perturbation theory with r²SCAN.", "The strongest bonds set the cubic forces' share, which says little of a loosely held atom.", "The carriers' medians are weighted by the heat that each mode carries, and that of the free path needn't be the product of the other two. These medians follow whichever modes still carry the heat, so more scattering can raise them.", "The carriers' speed along a direction is only its part that way, and the figures that name no direction are of the mean.", "Branches are counted from the lowest at each wavevector.", "The phonons' mesh has 75 wavevectors, and a listed mode's share of the heat is that of all its equivalent wavevectors together. The modes nearest Γ also stand for the longer waves that the mesh misses, so their shares, and those of the lowest frequencies, depend on the mesh.", "Tunnelling between branches is in the conductivity, and is left out of the shares of the heat and of the medians.", "The grains' walls are taken to scatter every phonon. The values by axis within one grain have the bulk crystal's tunnelling.", "Wavevectors q are in the reciprocal axes of the conventional cell.", "The vibrations are calculated without spin–orbit coupling, which can shift them with such heavy atoms."], "structure": {"cell": {"a": 23.837, "b": 5.437, "c": 5.458}, "sites": [["Bi", "8d", 0.1963, 0.2282, 0.134], ["W", "8d", 0.0764, 0.2543, 0.6666], ["O", "4c", 0, 0.6911, 0.25], ["O", "8d", 0.0655, 0.0423, 0.4256], ["O", "8d", 0.0879, 0.4695, 0.9937], ["O", "8d", 0.1514, 0.1809, 0.7269], ["O", "8d", 0.2498, 0.0121, 0.414]], "relaxed_in": "r²SCAN", "starting_structure": "a measured one from the Crystallography Open Database"}, "values": {"conductivity_W_per_m_K": 2.0, "conductivity_by_axis_W_per_m_K": {"a": 1.2, "b": 2.1, "c": 2.7}, "isotopically_pure_conductivity_W_per_m_K": 2.0, "conductivity_in_100_nm_grains_W_per_m_K": 1.9, "conductivity_by_axis_within_one_100_nm_grain_W_per_m_K": {"a": 1.1, "b": 2.0, "c": 2.5}, "frequency_below_which_heat_is_carried_in_100_nm_grains_cm-1": {"50%": 92, "90%": 413}, "percent_of_heat_by_the_lowest_three_branches_in_100_nm_grains": 21, "lattice_thermal_diffusivity_mm2_per_s": 0.85, "isochoric_heat_capacity_MJ_per_m3_K": 2.35, "heat_carriers": {"median_free_path_nm": 3.8, "median_speed_km_per_s": 1.9, "median_lifetime_ps": 2.4, "percent_of_heat_capacity_that_carries_half_the_heat": 3.5}, "heat_carriers_along_the_best_direction": {"median_speed_km_per_s": 1.6, "median_lifetime_ps": 2.2, "percent_of_heat_capacity_that_carries_half_the_heat": 2.9}, "heat_carriers_along_the_worst_direction": {"median_speed_km_per_s": 2.0, "median_lifetime_ps": 9.6, "percent_of_heat_capacity_that_carries_half_the_heat": 0.18}, "frequency_below_which_heat_is_carried_cm-1": {"50%": 85, "90%": 394}, "percent_of_heat_by_frequency_cm-1": {"0 to 100": 60, "100 to 200": 13, "200 to 300": 10, "300 to 400": 8, "400 to 500": 3, "500 to 600": 1, "600 to 700": 1, "over 700": 4}, "percent_of_heat_by_branch": {"1": 8, "2": 10, "3": 5, "4": 4, "5": 5, "6": 7, "7 to 156": 60}, "modes_that_carry_the_most_heat": [{"branch": 6, "at": "q = (0, 0, 1/5)", "equivalent_wavevectors": 2, "frequency_cm-1": 50, "speed_km_per_s": 3.4, "lifetime_ps": 11, "percent_of_heat": 3.7}, {"branch": 5, "at": "q = (1/3, 0, 1/5)", "equivalent_wavevectors": 4, "frequency_cm-1": 51, "speed_km_per_s": 3.0, "lifetime_ps": 6.3, "percent_of_heat": 2.9}, {"branch": 2, "at": "q = (1/3, 0, 0)", "equivalent_wavevectors": 2, "frequency_cm-1": 13, "speed_km_per_s": 2.6, "lifetime_ps": 65, "percent_of_heat": 2.8}, {"branch": 3, "at": "q = (1/3, 0, 0)", "equivalent_wavevectors": 2, "frequency_cm-1": 18, "speed_km_per_s": 3.3, "lifetime_ps": 38, "percent_of_heat": 2.6}, {"branch": 1, "at": "q = (1/3, 0, 1/5)", "equivalent_wavevectors": 4, "frequency_cm-1": 29, "speed_km_per_s": 2.1, "lifetime_ps": 9.8, "percent_of_heat": 2.1}, {"branch": 6, "at": "q = (0, 1/5, 0)", "equivalent_wavevectors": 2, "frequency_cm-1": 47, "speed_km_per_s": 3.0, "lifetime_ps": 7.0, "percent_of_heat": 1.9}, {"branch": 2, "at": "q = (1/3, 1/5, 0)", "equivalent_wavevectors": 4, "frequency_cm-1": 28, "speed_km_per_s": 1.9, "lifetime_ps": 9.8, "percent_of_heat": 1.8}, {"branch": 2, "at": "q = (1/3, 0, 1/5)", "equivalent_wavevectors": 4, "frequency_cm-1": 30, "speed_km_per_s": 2.0, "lifetime_ps": 8.5, "percent_of_heat": 1.7}], "heat_capacity_weighted_anharmonic_linewidth_percent_of_frequency": 3.5, "cubic_forces_at_classical_thermal_displacements_percent_of_harmonic": 13, "four_phonon_percent_of_heat_carrying_phonons_scattering": 14, "tunnelling_percent_of_conductivity": 31}, "ground_state": {"method": "r²SCAN", "program": "dft", "energy_above_hull_meV_per_atom": 0, "magnetic_order": "none"}, "notes_on_the_results": {"notes": ["The conductivity would be 14% higher without four-phonon scattering, and 1% lower in the relaxation-time approximation.", "Our own correction for the longest sound waves, which phono3py's mesh samples poorly, gives 4% of the conductivity.", "Tunnelling isn't calculated again for the mean values without four-phonon scattering, with one isotope of each element and in grains, but is held at 0.62 W/(m K).", "By the fitted force constants, the lowest optical mode at Γ is 28 cm⁻¹, moving the atoms mostly along c, with 79% of its kinetic energy on Bi and 13% on W; and the lowest mode of the waves that double the cell, at q = (1/2, 0, 0), is 17 cm⁻¹, moving the atoms mostly along c, with 52% of its kinetic energy on Bi, 35% on W and 14% on O. Under 40 cm⁻¹ the fit can be off by tens of cm⁻¹, and can hide a weak instability.", "A separate calculation of its harmonic spectrum, by frozen waves, found no imaginary mode at its own wavevectors.", "The remaining notes are on the crystal's structure and ground state.", "Without spin–orbit coupling, a wide gap in r²SCAN of an oxide of Bi is typically within about 10% of the measured edge of absorption."]}, "run_times": {"this_property": ["Drawing of randomly displaced supercells: 5 s on 4 vCPUs (AMD EPYC).", "r²SCAN single point, 25 runs: from 20 s (156 atoms, 2 k-points) to 4.4 min (156 atoms, 6 k-points) on 16 vCPUs, summing to 29 min.", "r²SCAN single point, 8 runs: from 3 s (260 atoms, 1 k-point) to 4 s (208 atoms, 4 k-points) on one H100 GPU, summing to 29 s.", "r²SCAN single point, 7 runs (2 k-points): from 44 s (156 atoms) to 4.4 min (260 atoms) on 4 vCPUs, summing to 12 min.", "r²SCAN DFPT permittivity and Born charges with their ground state (52 atoms, 24 k-points, further k-points of its own for the field's response): 84 s on 16 vCPUs (AMD EPYC).", "phono3py and FourPhonon, phonon Boltzmann transport with three-phonon scattering and randomly sampled four-phonon processes, after a fit of force constants to given forces (52 atoms, 75 three-phonon q-points): 13 min on 16 vCPUs (AMD EPYC).", "Together these used 12 vCPU-hours and 29 s of an H100."]}}